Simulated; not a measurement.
{"formula": "BiCuF5", "space_group": "C2/c", "property": "dielectric response", "method": {"name": "r²SCAN finite displacements for the vibrations and the Born charges, by forces and Berry phases, and HSE06 perturbation theory for the electronic permittivity, at 0 K, in its magnetic order", "program": "dft", "known_error": "In our tests of this method on magnetic insulators in which HSE06 gave a value, most of them with a U, the electronic permittivity was typically 5% from the measured one (12 crystals, whose mean errors reached 10%), and the static one typically 7% (15, many measured at room temperature, whose mean errors reached 21%)."}, "notes": ["Perturbation theory here doesn't take r²SCAN with spin, so the electronic permittivity is HSE06's, on the same structure.", "The indices and the reflectance, at normal incidence, hold well below the gap and above the vibrations, and the polarisability is by Clausius and Mossotti's relation. A single permittivity is a mean over directions, and the single index and the reflectance follow from the mean electronic permittivity. The principal indices are listed lowest first, and the birefringence is their spread.", "Tensors have x along a and y in the plane of a and b, and a Born tensor is that of the atom at its site's listed position, with a row for each direction of the field. An element's sites are numbered in the structure's order.", "The listed frequencies are harmonic, at Γ and transverse, with each degenerate set given once, and a negative one is imaginary. Stability away from Γ wasn't calculated.", "The values leave out spin–orbit coupling.", "The remaining notes are on the crystal's structure and ground state.", "r²SCAN can choose the wrong magnetic order, or give one to a crystal that really has none."], "caution": "Some of these results are doubtful; see the notes after them.", "structure": {"cell": {"a": 8.967, "b": 7.137, "c": 7.422, "beta": 114.39}, "sites": [["Bi", "4e", 0, 0.4433, 0.25], ["Cu", "4a", 0, 0, 0], ["F", "4e", 0, 0.0879, 0.25], ["F", "8f", 0.0063, 0.321, 0.949], ["F", "8f", 0.2289, 0.0183, 0.6192]], "relaxed_in": "r²SCAN", "starting_structure": "a calculated one from the Alexandria database"}, "values": {"static_permittivity": null, "electronic_permittivity": 2.62, "ionic_permittivity": null, "refractive_index": 1.62, "principal_refractive_indices": [1.557, 1.636, 1.661], "birefringence": 0.104, "reflectance_below_the_gap": 0.056, "electronic_polarisability_Å3_per_formula_unit": 9.05, "static_permittivity_tensor": null, "electronic_permittivity_tensor": [[2.74, 0, 0.03], [0, 2.42, 0], [0.03, 0, 2.69]], "born_charges_e": [{"site": "Bi", "mean": 4.3, "tensor": [[4.46, 0, -0.23], [0, 3.65, 0], [-0.21, 0, 4.77]]}, {"site": "Cu", "mean": 2.42, "tensor": [[2.75, -0.19, 0.28], [-0.26, 2.13, 0.34], [0.22, 0.25, 2.38]]}, {"site": "F1", "mean": -1.21, "tensor": [[-0.67, 0, 0.42], [0, -1.55, 0], [0.43, 0, -1.43]]}, {"site": "F2", "mean": -1.41, "tensor": [[-0.75, -0.21, 0.68], [-0.13, -1.56, 0.32], [0.67, 0.47, -1.92]]}, {"site": "F3", "mean": -1.34, "tensor": [[-2.52, -0.24, -0.91], [-0.12, -0.55, -0.02], [-0.9, -0.09, -0.95]]}], "infrared_active_frequencies_cm-1": [64, 80, 94, 117, 134, 144, 148, 170, 172, 176, 195, 222, 234, 266, 278, 291, 296, 412, 454, 464, 562], "permittivity_that_each_adds": null, "other_optical_frequencies_cm-1": [-29, 36, 53, 92, 114, 143, 152, 154, 181, 185, 217, 243, 261, 275, 348, 361, 501, 528], "highest_polar_longitudinal_frequency_cm-1": 628}, "ground_state": {"method": "r²SCAN", "program": "dft", "energy_above_hull_meV_per_atom": 55, "magnetic_order": "antiferromagnetic"}, "notes_on_the_results": {"notes": ["The static permittivity is too unsure to count as a result. A vibration at Γ is imaginary, at 29i cm⁻¹, so in r²SCAN the crystal would distort, unless zero-point motion or heat holds it. The ions' response holds only at a minimum. Moving the atoms along the vibration at 29i cm⁻¹ would lower the space group to P-1. As calculated, the static permittivity would be 7.92 along b, and from 7.13 to 21.1 in the plane of a and c, with a mean of 12.1.", "The lowest optical vibration's kinetic energy is 99% F, and the highest one's 84% F and 16% Cu.", "By site, the lowest vibration's kinetic energy is 58% F3 and 35% F2.", "Where the gap without exact exchange is narrow or closed, as it is here, HSE06's electronic permittivity can be far off.", "The structure's symmetry forbids piezoelectricity.", "For comparison, the crystal was relaxed again and calculated wholly in PBEsol, with a U of 7 eV on Cu. Its volume there is 0.3% smaller. Its gap on the k-mesh is then 2.57 eV. That gives a mean electronic permittivity of 3.06 and a static one of 12.4, with the lowest vibration at 14i cm⁻¹. That relaxation, and any run in PBEsol with phonons or Berry phases, count in this record's times, but not in its values.", "The remaining notes are on the crystal's structure and ground state.", "Without a U, the gap in r²SCAN of a compound with moments on an open d shell can be several times too narrow."]}, "run_times": {"this_property": ["r²SCAN finite-difference Γ-point phonons with their ground state (28 atoms, 60 k-points, spin-polarised): 11 min on 16 vCPUs (AMD EPYC).", "r²SCAN single point with Berry-phase polarisation, 22 runs (28 atoms, 150 k-points, spin-polarised): 24 s to 2.8 min each on 16 vCPUs (AMD EPYC), summing to 37 min.", "HSE06 single point (28 atoms, 3×3×3 k-mesh, spin-polarised): 65 s on 16 vCPUs (AMD EPYC).", "HSE06 DFPT permittivity and Born charges with their ground state (28 atoms, 3×3×3 k-mesh, further k-points of its own for the field's response, spin-polarised): 11 min on 32 vCPUs (AMD EPYC).", "PBEsol+U single point, 2 runs (28 atoms, 24 k-points, spin-polarised): 20 to 29 s each on 4 vCPUs (AMD EPYC).", "PBEsol+U single point (28 atoms, 100 k-points, spin-polarised): 19 s on 16 vCPUs (AMD EPYC).", "PBEsol+U search for the lowest filling of the orbitals (28 atoms, 6 k-points, spin-polarised, light settings): 27 s on 4 vCPUs (AMD EPYC).", "PBEsol+U relaxation (28 atoms, 24 k-points, spin-polarised, 7 steps): 25 s on 16 vCPUs (AMD EPYC).", "PBEsol+U single point with band energies, 5 runs (28 atoms, 100 k-points, spin-polarised): from 20 s (bands at 17 k-points) to 39 s (bands at 76 k-points) on 16 vCPUs (AMD EPYC), summing to 2.2 min.", "PBEsol+U DFPT Γ-point phonons, permittivity and Born charges with their ground state (28 atoms, 36 k-points, further k-points of its own for the field's response, spin-polarised): 4.7 min on 16 vCPUs (AMD EPYC).", "Together these used 21 vCPU-hours."]}}